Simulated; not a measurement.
{"kind": "a ferroelectric domain wall in a random alloy", "material": "Ga₀.₈₁₅Sc₀.₁₈₅N", "phase": "wurtzite (P6₃mc), whose non-polar parent has flat hexagonal layers. That phase is assumed, and needn't be the stable one, nor switch in practice", "condition": "on its own relaxed lattice", "wall": "180° wall on (10-10), the zigzag inversion boundary IDB*", "method": "Plane-wave PAW DFT at 0 K, with no applied field and no zero-point energy, in the DFT code, whose builds are named with the runs below. The main method is r²SCAN+rVV10, on whose forces the structures were relaxed. The periodic cell has 216 sites and two walls, and is 25 Å long. It holds one random arrangement (number 3), with the guests spread evenly over the planes, and its lattice is the single domain's, relaxed in the host's shape. The wall's energy is the mean of four walls, from two cells in which the domains have changed places, so that the alloy's local preference for either domain cancels. One wall was then put at four places, 2.8 Å apart, which climbing elastic bands join, with the wall held flat, so that all the rows of atoms in one plane reverse together. A wall that moves row by row meets lower barriers. The learned potential PET-MAD proposed starts and steps. It relaxed 6 shaken copies of each single domain, 11 of each place of the wall and several starting paths for each band, and DFT tried the lowest. A copy of a single domain in which a row had reversed wasn't counted, though in a rich alloy one can be lower. The values in r²SCAN, PBEsol, LDA and HSE06 are single points on the main method's structures, stretched as each one's lattice of the pure host is, which tend to agree better than separate relaxations would. In a rich alloy the pure host's stretch leaves the other methods under stress. The DFT code's energies are on a shifted 2×2×1 k-mesh, at a cutoff of 540 eV (510 in HSE06). Its search for lower electronic states was on for each of those points, which were closed shells, without spin.", "numerical_checks": "One arrangement in a small cell is only a sample. Along one series of AlScN the wall's energy strayed from a smooth trend by up to about 20%. Barriers hold only for the cell that is named, since in AlN eight lone defects' effects on one changed by 100% of their mean size, on average, in a cell of twice the area.", "series": ["The 180° wall on (10-10), the zigzag inversion boundary IDB*, in GaN alloyed with Sc, in arrangement 3, changing the share of its Ga that is replaced", "The 180° wall on (10-10), the zigzag inversion boundary IDB*, in GaN with about 19% of its Ga replaced, in arrangement 3, changing the guests"], "lab_check": "No measured barrier or binding energy was found, nor any directly measured wall energy, so those are unchecked. The main method met five of six marks on walls' structure and gap, which were set beforehand. At GaN's (10-10) wall one domain's Ga layers lie 7.5 pm along c from the other's N layers, against a measured 8 ± 1 (7% less), and the wall expands by 4.7 pm, against 0 ± 4, which is the miss (1.7% of the planes' spacing; Labat et al., doi:10.1021/acsnano.5b03857). That plane is lower than (11-20), as is seen. The gap there is unchanged within 0.4%, where luminescence suggests a fall of 0.55% (arXiv:1607.04036). That met its mark only barely, so small changes of a gap shouldn't be trusted. In GaN with 31% Sc, the steps between facing columns are 2% larger for the metals, and 15% smaller for N, than those imaged in a film that its authors modelled at that share (arXiv:2312.08645).", "wall_energy_mJ_per_m2": {"r²SCAN+rVV10": 290, "r²SCAN": 273, "PBEsol": 266, "LDA": 291, "HSE06": 262}, "mean_barrier_of_the_three_steps_in_both_directions_mJ_per_m2": {"r²SCAN+rVV10": 457, "r²SCAN": 453, "PBEsol": 428, "LDA": 457, "HSE06": 454}, "agreement": "The methods agree on the sign of the wall's energy, and span 10% of the largest value. The methods agree on the sign of the mean barrier to one step of the wall, and span 6% of the largest value.", "frame": "The wall lies in the xy plane, with the domain A above it and B below, and a step moves it upwards, so that B grows. From the non-polar parent, A's cations are shifted against its anions towards +x, and B's towards −x, and at a 90° wall both towards +z as well. A row is a line of atoms along x.", "steps": [{"band": 1, "cations_in_the_rows_that_reverse": {"Ga": 10, "Sc": 2}, "barrier_upwards_and_downwards_eV": {"r²SCAN+rVV10": [3.029, 3.155], "r²SCAN": [3.018, 3.133], "PBEsol": [2.836, 2.954], "LDA": [2.965, 3.101], "HSE06": [3.022, 3.131]}}, {"band": 2, "cations_in_the_rows_that_reverse": {"Ga": 10, "Sc": 2}, "barrier_upwards_and_downwards_eV": {"r²SCAN+rVV10": [2.744, 2.7], "r²SCAN": [2.719, 2.685], "PBEsol": [2.599, 2.558], "LDA": [2.727, 2.668], "HSE06": [2.718, 2.686]}}, {"band": 3, "cations_in_the_rows_that_reverse": {"Ga": 9, "Sc": 3}, "barrier_upwards_and_downwards_eV": {"r²SCAN+rVV10": [2.703, 2.982], "r²SCAN": [2.711, 2.968], "PBEsol": [2.55, 2.795], "LDA": [2.645, 2.945], "HSE06": [2.729, 2.981]}}], "in_r²SCAN+rVV10": {"lattice_Å": {"a": 3.241, "c": 5.203}, "shift_between_the_domains_as_a_share_of_the_pure_host's": 0.974, "wall's_area_in_the_cell_Å2": 101.2, "pure_host's_wall_energy_mJ_per_m2": 343, "bonds_and_charges": {"about": "An ion's neighbours are the counter-ions within 1.27 times the mean of its three shortest bonds.", "in_a_single_domain": {"Ga": {"ions_by_number_of_neighbours": {"4": 88}, "shortest_mean_longest_bond_Å": [1.915, 1.954, 2.007], "least_and_most_Bader_charge": [1.64, 1.67]}, "N": {"least_and_most_Bader_charge": [-1.79, -1.66]}, "Sc": {"ions_by_number_of_neighbours": {"4": 20}, "shortest_mean_longest_bond_Å": [2.037, 2.068, 2.127], "least_and_most_Bader_charge": [1.88, 1.92]}}, "within_2.9_Å_of_the_walls": {"Ga": {"ions_by_number_of_neighbours": {"4": 39}, "shortest_mean_longest_bond_Å": [1.897, 1.949, 2.04], "least_and_most_Bader_charge": [1.64, 1.68]}, "N": {"least_and_most_Bader_charge": [-1.76, -1.65]}, "Sc": {"ions_by_number_of_neighbours": {"4": 9}, "shortest_mean_longest_bond_Å": [2.021, 2.064, 2.113], "least_and_most_Bader_charge": [1.89, 1.92]}}}}, "gap_on_the_k-mesh,_which_misses_Γ,_in_a_single_domain_and_with_the_walls_eV": {"r²SCAN+rVV10": [3.48, 3.41], "HSE06": [4.29, 4.22]}, "structure_in_r²SCAN+rVV10": {"about": "The atoms within 2.9 Å of the plane where the domains were joined, in Å.", "cell": [[10.406, 0.0, 0.0], [0.0, 9.722, 0.0], [-0.096, 1.613, 25.341]], "atoms": ["Ga -0.346 6.403 -1.853", "N 2.869 6.475 -1.878", "Ga -0.337 0.065 -1.914", "N 2.917 -0.123 -1.976", "Ga -0.380 3.253 -1.887", "N 2.945 3.364 -1.868", "Ga 4.819 6.482 -1.886", "N 8.120 6.348 -1.942", "Ga 4.852 -0.044 -1.915", "N 8.117 0.139 -1.964", "Ga 4.866 3.277 -1.904", "N 8.060 3.229 -1.930", "Ga 2.235 8.083 -1.023", "N 0.196 8.105 -0.998", "Sc 2.415 1.608 -0.970", "N 0.304 1.652 -1.053", "Ga 2.269 4.887 -0.952", "N 0.278 4.827 -0.932", "Sc 7.547 8.114 -1.025", "N 5.438 8.086 -0.997", "Ga 7.434 1.655 -1.030", "N 5.405 1.615 -0.992", "Ga 7.426 4.811 -1.049", "N 5.449 4.878 -1.015", "Ga 0.341 8.091 0.988", "N 2.327 8.123 0.941", "Sc 0.188 1.639 0.996", "N 2.287 1.609 1.075", "Ga 0.364 4.870 1.021", "N 2.353 4.865 1.014", "Ga 5.514 8.120 0.961", "N 7.482 8.165 1.014", "Ga 5.541 1.619 0.980", "N 7.574 1.629 0.929", "Ga 5.495 4.841 0.946", "N 7.464 4.769 0.871", "Ga 2.930 9.719 1.898", "N -0.334 9.617 1.949", "Ga 2.939 3.221 1.895", "N -0.353 3.368 1.975", "Ga 2.953 6.517 1.848", "N -0.224 6.480 1.869", "Ga 8.126 9.730 1.871", "N 4.885 9.731 1.860", "Ga 8.113 3.269 1.841", "N 4.895 3.229 1.867", "Sc 8.109 6.430 1.874", "N 4.926 6.483 1.865"]}, "run_times": ["r²SCAN+rVV10 relaxation of the unit cell, with starts or steps proposed by the learned potential PET-MAD, and its Berry phases (4 atoms): 25 s on 8 vCPUs (AMD EPYC).", "r²SCAN+rVV10 relaxations and elastic bands of a clean wall in the DFT code, with starts or steps proposed by the learned potential PET-MAD (36 atoms): 317 s on 8 vCPUs (AMD EPYC).", "r²SCAN+rVV10 single points, with a search for lower electronic states (36 atoms): 57 s on 8 vCPUs (AMD EPYC).", "r²SCAN+rVV10 relaxations of the alloy's two single domains, in the DFT code, with starts or steps proposed by the learned potential PET-MAD (216 atoms): 498 s on 16 vCPUs (Intel Xeon).", "r²SCAN+rVV10 relaxations of the alloy with the wall at one place, in the DFT code, with starts or steps proposed by the learned potential PET-MAD, 5 runs (216 atoms): 194 to 286 s each on 16 vCPUs (AMD EPYC, Intel Xeon).", "r²SCAN+rVV10 elastic bands of one step of the wall, in the DFT code, with starts or steps proposed by the learned potential PET-MAD, 3 runs (216 atoms): 1,520 to 1,972 s each on 16 vCPUs (AMD EPYC, Intel Xeon).", "r²SCAN+rVV10 single points, with a search for lower electronic states (216 atoms): 3,055 s on 16 vCPUs (Intel Xeon).", "r²SCAN relaxation of the unit cell, with starts or steps proposed by the learned potential PET-MAD, and its Berry phases (4 atoms): 25 s on 8 vCPUs (AMD EPYC).", "r²SCAN single points, with a search for lower electronic states (216 atoms): 1,818 s on 16 vCPUs (AMD EPYC).", "PBEsol relaxation of the unit cell, with starts or steps proposed by the learned potential PET-MAD, and its Berry phases (4 atoms): 22 s on 8 vCPUs (AMD EPYC).", "PBEsol single points, with a search for lower electronic states (216 atoms): 418 s on 16 vCPUs (AMD EPYC).", "LDA relaxation of the unit cell, with starts or steps proposed by the learned potential PET-MAD, and its Berry phases (4 atoms): 28 s on 8 vCPUs (AMD EPYC).", "LDA single points, with a search for lower electronic states (216 atoms): 761 s on 16 vCPUs (Intel Xeon).", "HSE06 relaxation of the unit cell, with starts or steps proposed by the learned potential PET-MAD (4 atoms): 28 s on 8 vCPUs (AMD EPYC).", "HSE06 single points, with a search for lower electronic states (216 atoms): 7,465 s on 32 vCPUs (Intel Xeon)."]}